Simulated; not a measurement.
{"formula": "V", "space_group": "Pm-3n", "property": "electric field gradients and quadrupole couplings", "method": {"name": "r²SCAN", "program": "dft", "known_error": "In our tests on 74 crystals, none a known magnet or with a U, 83 quadrupole couplings lay typically 10% from the measured ones, but small ones can be far off, and in four salts with nearly degenerate d orbitals Fe's Mössbauer splittings were mostly 1.6 to 3 times too large."}, "notes": ["The gradients are for atoms at rest. Vzz is the tensor's principal value of largest size. A coupling is the size of eQVzz/h, for the isotope's tabulated quadrupole moment Q (Stone, IAEA, INDC(NDS)-0833, 2021). A site's number counts its element's sites in the structure's order.", "The gradients are those of the magnetic state, whose order, uneven filling of the orbitals or slight distortion can give a site a gradient or an asymmetry that the structure's symmetry forbids. Where it makes a site's atoms differ, the largest is given. An NQR line leaves out the hyperfine field of that order, which would split it."], "caution": "The crystal's structure or ground state is in some doubt; see the notes after the results.", "values": {"sites": {"V1": {"Vzz_1e21_V_per_m2": 0.0}, "V2": {"Vzz_1e21_V_per_m2": 5.69, "asymmetry": 0.0, "Vzz_axis": "along ⟨100⟩ (towards a neighbouring V)", "isotope": "51V", "quadrupole_coupling_size_MHz": 7.15, "highest_NQR_line_MHz": 1.53}}}, "structure": {"cell": {"a": 4.764}, "sites": [["V", "2a", 0, 0, 0], ["V", "6c", 0.25, 0, 0.5]], "relaxed_in": "r²SCAN", "starting_structure": "a calculated one from the Alexandria database"}, "ground_state": {"method": "r²SCAN", "program": "dft", "energy_above_hull_meV_per_atom": 41, "magnetic_order": "antiferromagnetic"}, "notes_on_the_results": {"notes": ["By Löwdin's projections, V2's d orbitals hold 4.03 electrons, and dxy + dx²−y² − (dxz + dyz)/2 − dz² is −0.16, with z along the axis of Vzz. These counts move charge from anions to cations, so they compare only between sites with like neighbours, and to about 0.03 electron. A positive imbalance makes Vzz more positive, but uneven p orbitals, which aren't counted, often outweigh it.", "The remaining notes are on the crystal's structure and ground state.", "The crystal lies 41 meV per atom above another structure of this formula, a measured one (COD 4302557) in space group Im-3m.", "DFT often gives a metal weak moments that the real one lacks, so this one's may not be real."]}, "run_times": {"this_property": ["r²SCAN single point with electric field gradients, 2 runs (8 atoms, spin-polarised): 26 s (2,048 k-points) and 38 s (3,456 k-points) on 16 vCPUs (AMD EPYC).", "r²SCAN single point (8 atoms, 864 k-points, spin-polarised): 47 s on 4 vCPUs (AMD EPYC).", "Together these used 20 vCPU-minutes."]}}